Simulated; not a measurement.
{"formula": "Rb2AgNbS4", "space_group": "Fddd", "property": "point defect", "of": {"defect": "Sr on Ag's site"}, "method": {"name": "HSE06 supercell at one k-point, with the atoms held where r²SCAN+rVV10 left them after a search in PBEsol, and corrected for its size", "program": "VASP 6.6.1, with our DFT code for the band gap and the permittivities, and pydefect 0.10.1 for the correction"}, "notes": ["Charges from +1 to −1 were calculated, in a supercell of 48 atoms whose images lie 11.1 Å apart. There, at one mean-value k-point, away from Γ, VASP relaxed eleven defect structures with PBEsol, and then, with r²SCAN+rVV10, the best at each charge that the defect held. A relaxation stops, often at its first step in the second functional, once it is predicted to gain under 4 meV more in the first or 8 meV in the second, and that gain is counted. One that runs out of steps may have up to 50 meV left. The size correction (after Kumagai and Oba) uses a static permittivity of 5.6 to 7.9 by axis.", "The remaining notes are on the crystal's structure and ground state.", "r²SCAN+rVV10 puts Cu's and Ag's filled d levels too high, so such a compound's gap is typically 0.6 to 1.1 eV too narrow, and can close."], "caution": "Some of these results are doubtful; see the notes after them.", "values": {"stable_charges": null, "transition_levels": null}, "structure": {"origin_choice": 2, "cell": {"a": 5.906, "b": 13.459, "c": 23.266}, "sites": [["Rb", "16g", 0.125, 0.125, 0.4443], ["Ag", "8a", 0.125, 0.125, 0.125], ["Nb", "8b", 0.125, 0.125, 0.625], ["S", "32h", 0.0917, 0.2737, 0.9322]], "relaxed_in": "r²SCAN+rVV10", "starting_structure": "a measured one from the Crystallography Open Database"}, "ground_state": {"method": "r²SCAN+rVV10", "program": "our DFT code", "energy_above_hull_meV_per_atom": 0, "magnetic_order": "none"}, "notes_on_the_results": {"notes": ["VASP then ran HSE06 on three of the defect's structures and on the perfect cell, with the atoms held. Those are the states that were stable in r²SCAN or might become so, and the hybrid hasn't tested any other charge. The valence-band top is the perfect cell's highest level, moved by r²SCAN's step from its k-point to the true top, and the gap of 3.1 eV is HSE06's by our DFT code.", "Its levels in HSE06 aren't settled, since not every run finished soundly.", "Counting from the valence-band top, the study from r²SCAN+rVV10's energies, in the same gap, has (+1/0) at 2.26 eV. That study's energy at a charge of 0 isn't plain r²SCAN's, whose self-interaction tends to spread a carrier. The trapped electron's energy is taken from its orbital, as calculated in the same structure without that carrier.", "These further numbers aren't settled. By HSE06's own states, at +1 and 0, (+1/0) lies 0.55 eV below the conduction-band bottom."], "on_the_method": {"known_error": "Twenty donors' levels were 0.13 eV from measured ones on average, but the eight deeper than 0.1 eV were 0.3 off and the worst 1.2."}}, "run_times": {"this_property": ["Our DFT code, r²SCAN single point, 2 runs (16 atoms): 11 s (20 k-points) and 24 s (120 k-points) on 4 vCPUs (AMD EPYC).", "Our DFT code, r²SCAN single point with band energies (16 atoms, 20 k-points, bands at 64 k-points): 11 s on 16 vCPUs (AMD EPYC).", "Our DFT code, r²SCAN single point with band energies (16 atoms, 20 k-points, bands at 20 k-points): 22 s on 4 vCPUs (AMD EPYC).", "Our DFT code, HSE06 single point with band energies (16 atoms, 24 k-points, bands at 2 k-points): 3.4 min on 16 vCPUs (AMD EPYC).", "Our DFT code, r²SCAN single point with band energies (16 atoms, 75 k-points, bands at 4 k-points): 19 s on 4 vCPUs (AMD EPYC).", "Our DFT code, r²SCAN DFPT Γ-point phonons, permittivity and Born charges with their ground state (16 atoms, 40 k-points, further k-points of its own for the field's response): 55 s on 16 vCPUs (AMD EPYC).", "pydefect, finite-size charge corrections, 14 runs: 2 to 3 s each on 4 vCPUs, summing to 30 s.", "Its runs, timed or not, include those on the perfect crystal, and the semilocal search for the defect's structures."]}}